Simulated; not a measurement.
{"formula": "CH4ON2", "space_group": "P-42_1m", "property": "Bader charges", "method": {"name": "r²SCAN+rVV10, with Bader's analysis of the density", "program": "our DFT code", "known_error": "In our tests on over 100 crystals, our DFT code's and VASP's mean charges of an element differed by 0.01 e in the median, and by about 0.3 e at most, in perchlorates, where our DFT code's match a calculation with all the electrons."}, "notes": ["A Bader charge is not an oxidation state: in a salt it's usually smaller, and in an alloy it also counts how the atoms share the space.", "Our own script averages the atoms' charges, and gives any maximum of the density on a bond between two like atoms of a non-metal or metalloid to those atoms.", "The remaining notes are on the crystal's structure and ground state.", "In a crystal of molecules, the gap in r²SCAN+rVV10 was typically 35 to 45% narrower than by G₀W₀ in our tests."], "caution": "The crystal's structure or ground state is in some doubt; see the notes after the results.", "values": {"mean_charges_e": {"C": 2.03, "H": 0.49, "O": -1.31, "N": -1.33}, "mean_basin_volumes_Å3": {"C": 4.1, "H": 2.9, "O": 17.1, "N": 17.5}}, "structure": {"cell": {"a": 5.465, "c": 4.654}, "sites": [["C", "2c", 0, 0.5, 0.1782], ["H", "4e", 0.1471, 0.6471, 0.5449], ["H", "4e", 0.2629, 0.7629, 0.2211], ["O", "2c", 0, 0.5, 0.9065], ["N", "4e", 0.1485, 0.6485, 0.3275]], "relaxed_in": "r²SCAN+rVV10", "starting_structure": "a measured one from the Crystallography Open Database"}, "ground_state": {"method": "r²SCAN+rVV10", "program": "our DFT code", "energy_above_hull_meV_per_atom": 2, "magnetic_order": "none"}, "notes_on_the_results": {"notes": ["The basins leave out 2% of the cell, where the density is under 0.001 electrons per bohr³.", "The remaining notes are on the crystal's structure and ground state.", "Learned potentials relaxed some other structures of this formula and put them higher, and DFT didn't calculate them, so one may still be lower."]}, "run_times": {"this_property": ["Our DFT code, r²SCAN+rVV10 single point with Bader charges (16 atoms, 256 k-points): 17 s on 4 vCPUs (AMD EPYC)."]}}